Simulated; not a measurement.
{"formula": "BaMg3GeN4", "space_group": "Cm", "property": "band gap", "method": {"name": "HSE06, without phonons or spin–orbit coupling, but for the values that name the coupling", "program": "dft", "known_error": "In our tests on 150 semiconductors to which it gave 1 to 4 eV, HSE06 missed the measured gap by 0.3 eV on average, and was up to about 1 eV too narrow in ionic ones."}, "structure": {"cell": {"a": 11.927, "b": 3.425, "c": 8.448, "beta": 134.58}, "sites": [["Ba", "2a", 0, 0, 0], ["Mg", "2a", 0.1858, 0, 0.5604], ["Mg", "2a", 0.3807, 0, 0.202], ["Mg", "2a", 0.6517, 0, 0.8329], ["Ge", "2a", 0.8116, 0, 0.4483], ["N", "2a", 0.259, 0, 0.8624], ["N", "2a", 0.4059, 0, 0.6244], ["N", "2a", 0.6205, 0, 0.3739], ["N", "2a", 0.7862, 0, 0.2087]], "relaxed_in": "r²SCAN", "starting_structure": "a calculated one, made by putting other elements into a structure from the Materials Project or the Crystallography Open Database and relaxing it with the learned potential PET-OMat"}, "values": {"band_gap_eV": 2.72, "gap_type": "direct", "valence_top_at": "Γ", "conduction_bottom_at": "Γ", "least_direct_gap_eV": 2.72, "band_gap_with_spin_orbit_eV": 2.72}, "ground_state": {"method": "r²SCAN", "program": "dft", "energy_above_hull_meV_per_atom": 17, "band_gap_eV": 2.02, "magnetic_order": "none"}, "notes_on_the_results": {"notes": ["Spin–orbit coupling doesn't change the gap in r²SCAN on this structure, and so is taken not to change HSE06's."]}, "run_times": {"this_property": ["HSE06 single point with band energies (9 atoms, 81 k-points, bands at 8 k-points): 17 s on 16 vCPUs (AMD EPYC).", "r²SCAN+SOC single point with band energies (9 atoms, 81 k-points, with a search for the band edges over many further k-points): 22 s on 16 vCPUs (AMD EPYC).", "Together these used 10 vCPU-minutes.", "Of these, the runs added for a study of the band edges with spin–orbit coupling (methods run: r²SCAN+SOC) used 5.9 vCPU-minutes.", "A calculation may also rest on runs that weren't added for it."]}}